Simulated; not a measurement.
{"formula": "CaIrCuGe2", "space_group": "I-4m2", "property": "relaxed structure and formation energy", "method": {"name": "r²SCAN", "program": "dft", "known_error": "On alloys and other crystals with few anions or none in our tests, it missed measured formation enthalpies by 0.05 eV per atom and volumes by 1.5% on average."}, "notes": ["A learned potential took the relaxation's first steps, and DFT finished it. No distortion of lower symmetry was looked for, except any that an order of spins or orbitals brings, so the crystal may be unstable against one.", "The values with spin–orbit coupling rest on a further run, with no atom moved. All the others leave it out.", "The hull is built from a list of measured and predicted phases of these elements, in the same method. Most of those were relaxed by a learned potential and then loosely by DFT, which in a few left the potential's cell as it was.", "In our tests the cohesive energies of 22 transition metals missed by 0.4 eV per atom on average, and a compound carries its elements' errors in proportion.", "The states at the Fermi level are averaged over about 0.1 eV.", "The formation energy is relative to fcc Ca, fcc Ir, fcc Cu and diamond Ge.", "Our list of phases has no other structure of this formula, so none was compared."], "values": {"formation_energy_eV_per_atom": -0.499, "energy_above_hull_meV_per_atom": 76, "cohesive_energy_eV_per_atom": 4.67, "band_gap_eV": 0.0, "states_at_fermi_level_per_eV_per_atom": 0.41, "unenhanced_sommerfeld_coefficient_mJ_per_K2_per_mol_of_atoms": 0.95, "density_g_per_cm3": 8.27, "volume_Å3_per_atom": 17.72, "magnetic_order": "none", "formation_energy_with_spin_orbit_eV_per_atom": -0.493, "band_gap_with_spin_orbit_eV": 0.0, "states_at_fermi_level_with_spin_orbit_per_eV_per_atom": 0.41, "dimensions_of_bonding": 3, "is_polar": false, "nearest_neighbours_Å": {"Cu–Ge": 2.45, "Ir–Ge": 2.45, "Ca–Ge": 3.19}, "neighbours": {"Ca": "8 Ge at 3.19 Å, 4 Ir at 3.31 Å and 4 Cu at 3.31 Å", "Ir": "4 Ge at 2.45 Å, 4 Cu at 2.92 Å and 4 Ca at 3.31 Å", "Cu": "4 Ge at 2.45 Å, 4 Ir at 2.92 Å and 4 Ca at 3.31 Å", "Ge": "2 Ir at 2.45 Å, 2 Cu at 2.45 Å, 1 Ge at 2.57 Å and 4 Ca at 3.19 Å"}, "lowest_mixture_of_other_formulas": [{"formula": "CaCu2Ge2", "space_group": "I4/mmm", "share_of_atoms": 0.5, "formation_energy_eV_per_atom": -0.414, "structure_is_from": "the Materials Project"}, {"formula": "CaIr2Ge2", "space_group": "I4/mmm", "share_of_atoms": 0.5, "formation_energy_eV_per_atom": -0.736, "structure_is_from": "the Materials Project"}], "energy_above_that_mixture_meV_per_atom": 76}, "structure": {"cell": {"a": 4.136, "c": 10.357}, "sites": [["Ca", "2a", 0, 0, 0], ["Ir", "2c", 0, 0.5, 0.25], ["Cu", "2d", 0, 0.5, 0.75], ["Ge", "4e", 0, 0, 0.3761]], "relaxed_in": "r²SCAN", "before_relaxation": {"source": "a calculated one from the Alexandria database", "space_group": "I-4m2", "cell": {"a": 4.172, "c": 10.463}, "sites": [["Ca", "2a", 0, 0, 0], ["Ir", "2c", 0, 0.5, 0.25], ["Cu", "2d", 0, 0.5, 0.75], ["Ge", "4e", 0, 0, 0.3765]]}}, "notes_on_the_results": {"notes": ["No lower state came from starting with parallel or opposed spins."]}, "run_times": {"relaxation_and_ground_state": ["The learned potential PET-MAD, first guess at the structure, which DFT may not use (5 atoms): 19 s on 4 vCPUs (AMD EPYC).", "r²SCAN single point, 10 runs: from 4 s (5 atoms, 400 k-points, light settings) to 33 s (10 atoms, 200 k-points, spin-polarised, light settings) on 4 vCPUs (AMD EPYC), summing to 2.3 min.", "r²SCAN single point (10 atoms, 288 k-points, spin-polarised, light settings): 31 s on 16 vCPUs (AMD EPYC).", "r²SCAN relaxation (5 atoms, 512 k-points, 5 steps): 98 s on 4 vCPUs (Intel Xeon).", "r²SCAN single point with band energies (5 atoms, 512 k-points, bands at 210 k-points): 52 s on 4 vCPUs (Intel Xeon).", "r²SCAN single point with density of states (5 atoms, 243 k-points, 1,944-point k-mesh for the density of states): 36 s on 4 vCPUs (Intel Xeon).", "r²SCAN+SOC single point with density of states (5 atoms, 243 k-points, 1,944-point k-mesh for the density of states): 32 s on 16 vCPUs (Intel Xeon).", "Together these used 40 vCPU-minutes."]}}